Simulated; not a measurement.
{"material": "amorphous SiO₂/largely crystalline HfO₂ with an oxide layer of 75% Al and 25% Ac", "family": "dipole layers between amorphous silica and largely crystalline hafnia", "design": {"dopant": "Ac", "codopant": "Al", "share": 75}, "added_cations_1e14_per_cm2": {"Ac": 1.81, "Al": 5.44}, "method": "Learned potentials made this structure. NEP89 quenched the two films, and PET-MAD relaxed them, and then, with every mass set to 25 u, melted the middle of the stack at 5000 K, held it at 3200 K for 4.5 ps, cooled it to 1400 K in 9 ps and then to 100 K, and relaxed it. r²SCAN at 500 eV (PAW, Γ point, dipole correction) then relaxed it for up to 12 steps, towards 0.12 eV/Å. Atoms tagged 0 stayed where the potentials put them, and those tagged 2 moved as one body. The undoped stacks' and crystalline oxides' values were calculated beforehand in the DFT code, with the same PAW files. A threshold shift is the vacuum step of a blank, which is the same stack with a layer of HfO₂, less this stack's.", "check_against_measurements": "This method missed its check: for six elements, differences between mean shifts were 0.32 V off, where 0.25 was allowed and predicting no change gives 0.44. That supports a large change's direction, and not its size. The other quantities are unchecked. No measured shift was compared for Ac. Measured with Al alone, in other stacks: +40 mV for each 10¹⁴/cm² (Suarez-Segovia et al., IEEE Electron Device Letters), and +0.12 V for 0.56 nm of its oxide (Zheng et al., IEEE Transactions on Electron Devices, 2022).", "limits": "There is no silicon channel, gate metal or fixed charge, and the layer was put at the interface by hand. The potentials have no explicit long-range electrostatics. PET-MAD's energies favour large dipoles more than r²SCAN's do, so it probably exaggerates differences between layers. The slab's free faces can set its gap. The melt's height is fixed by an assumed volume for each oxide, which the added thickness mostly repeats.", "note": "This is one small glass. Its step scatters from glass to glass by 0.6 to 1.2 V, depending on the layer, so only the mean of many is a prediction. A state's shares are as the DFT code divides it among the atoms, and another division would give other shares.", "zero_of_the_shifts": "The blank only adds HfO₂ to HfO₂, which should shift nothing, yet its vacuum step lies 0.26 ± 0.05 V from that of the stack with no layer, for an unknown cause. So the zero of these shifts is unsure by about that much, and those from the blank were mostly more negative than the measured ones. This layer's mean shift is negative from the blank and positive from the stack with no layer, so the calculation doesn't show which way it moves a threshold.", "threshold_shift_of_all_cells_V": {"mean": -0.082, "standard_error": 0.082, "cells": 128, "mean_from_the_stack_with_no_layer": 0.183}, "r2SCAN": {"vacuum_step_hafnia_less_silica_eV": -2.191, "slab_gap_eV": 4.129, "highest_filled_state_shares": {"O": 0.91, "Si": 0.03, "Hf": 0.01, "Al": 0.0, "Ac": 0.05}, "lowest_empty_state_shares": {"O": 0.39, "Si": 0.0, "Hf": 0.61, "Al": 0.0, "Ac": 0.0}, "threshold_shift_V": 0.84, "largest_force_left_eV_per_angstrom": 0.283, "dopants": {"Ac": {"effective_coordination_number": 5.9, "oxygen_bond_angstrom": 2.557, "share_of_its_oxygens_on_Si": 0.42, "share_of_its_oxygens_on_Hf": 0.67}, "Al": {"effective_coordination_number": 4.29, "oxygen_bond_angstrom": 1.799, "share_of_its_oxygens_on_Si": 0.29, "share_of_its_oxygens_on_Hf": 0.47}}, "Si_O_Si_bridges": 44, "oxygens_on_one_Si": 8, "O_O_bonds": 0}, "structure_from_the_learned_potentials": {"cell_angstrom": [10.5, 10.5, 28.0], "elements": "O O O O Si O O Si O Si O Si O O O O O Si Si O O Si Si Si O Si O O O Si O O O Si Si O O O Si O Si O O Si O Si O O Si O O O O O Si O O O O O O Si O Si Si O O O Si O O Si O O Hf O O O O O Hf O Hf Hf O O O Hf Hf O Hf Hf O O Hf Hf O O O O O O O O O Hf O O Hf Hf O O O O O O O Hf O O O Hf Hf Hf O Hf Hf O O O Hf O O O Hf O O O Hf O Hf O Hf O Al Al Al O Al O O O O O O Al O O O O O Ac Ac Al", "tags": "11101010110011101010101001111111010100000111000000000001100111001111000111221212221211212222211111112212122121221211212111211122221221122111212211111111111111111111", "positions_angstrom": [[3.763, 6.945, 13.164], [7.667, 7.669, 9.79], [10.359, 9.759, 12.439], [5.884, 2.443, 5.272], [3.333, 1.052, 13.081], [0.564, 1.267, 5.188], [9.805, 2.536, 11.796], [8.22, 1.629, 8.073], [9.054, 5.904, 8.608], [3.811, 5.564, 10.264], [4.979, 0.571, 7.038], [3.121, 4.092, 7.455], [5.388, 0.512, 9.736], [0.871, 9.451, 9.905], [2.218, 8.545, 11.954], [8.508, 2.124, 5.033], [7.35, 7.1, 12.527], [9.2, 8.319, 5.65], [1.494, 8.32, 8.832], [8.0, 7.351, 5.044], [5.75, 2.921, 10.213], [5.835, 0.018, 8.291], [7.876, 6.61, 11.08], [1.862, 1.843, 8.55], [3.276, 1.653, 5.404], [4.451, 7.91, 8.741], [8.624, 2.193, 9.529], [3.355, 4.845, 8.89], [1.16, 6.71, 13.29], [2.405, 6.991, 12.314], [0.053, 4.255, 9.876], [0.858, 6.884, 9.276], [7.012, 6.582, 7.321], [10.195, 5.828, 9.734], [3.934, 6.487, 5.942], [3.062, 8.6, 9.175], [9.583, 1.3, 7.269], [5.411, 6.386, 5.248], [4.66, 1.943, 6.222], [0.157, 7.94, 5.0], [6.974, 6.236, 5.72], [2.064, 0.465, 12.214], [3.213, 1.915, 9.509], [10.014, 2.746, 10.238], [1.915, 0.639, 7.458], [9.534, 1.0, 5.666], [1.792, 3.168, 7.587], [2.84, 7.321, 5.083], [8.152, 7.243, 8.281], [7.395, 0.229, 7.884], [2.162, 9.77, 5.197], [4.149, 7.168, 7.384], [7.429, 4.682, 5.401], [3.195, 5.057, 6.167], [1.643, 8.293, 5.58], [4.372, 1.545, 11.941], [4.777, 6.823, 9.892], [9.048, 9.944, 5.399], [7.467, 2.858, 7.314], [9.49, 6.344, 11.123], [4.611, 4.748, 11.408], [4.601, 1.774, 10.35], [4.41, 3.12, 7.312], [1.981, 0.748, 5.813], [6.098, 4.086, 11.293], [0.662, 1.776, 9.6], [5.648, 8.92, 8.407], [2.466, 6.005, 11.051], [7.337, 3.072, 5.706], [9.196, 7.953, 7.253], [1.437, 8.235, 7.177], [1.172, 9.717, 11.522], [1.738, 0.085, 16.874], [6.171, 0.733, 16.523], [2.181, 0.485, 22.572], [0.428, 6.884, 22.996], [5.715, 5.461, 14.514], [2.184, 9.732, 20.987], [7.28, 0.792, 18.958], [5.682, 9.739, 20.984], [9.18, 0.486, 22.57], [5.681, 7.212, 21.185], [5.883, 9.877, 15.12], [5.681, 0.489, 22.568], [5.999, 6.337, 18.077], [9.27, 3.526, 17.145], [5.681, 1.962, 21.178], [7.393, 2.122, 17.296], [7.432, 8.326, 21.468], [7.432, 4.443, 22.941], [5.681, 5.738, 22.572], [0.433, 3.071, 21.47], [3.932, 4.443, 22.944], [0.399, 3.165, 19.279], [7.404, 7.673, 17.437], [0.499, 1.646, 17.251], [8.16, 5.292, 14.717], [3.619, 5.498, 18.227], [0.339, 8.55, 19.367], [1.898, 3.185, 16.974], [0.431, 4.441, 22.941], [9.182, 7.207, 21.175], [0.411, 1.806, 15.231], [7.434, 6.886, 22.994], [7.426, 8.665, 19.251], [7.432, 3.076, 21.467], [2.181, 7.204, 21.181], [0.46, 0.528, 19.028], [3.93, 8.324, 21.471], [9.358, 4.531, 18.891], [7.432, 9.694, 22.942], [0.43, 9.691, 22.938], [7.481, 3.576, 19.21], [2.181, 1.954, 21.18], [4.01, 8.526, 19.37], [6.97, 7.944, 15.374], [3.929, 6.884, 23.0], [5.522, 4.45, 18.749], [9.182, 1.957, 21.18], [8.819, 6.235, 17.919], [3.951, 3.275, 19.37], [2.209, 4.142, 18.757], [3.931, 3.075, 21.469], [4.121, 7.351, 17.703], [3.83, 0.514, 18.776], [9.11, 10.097, 18.873], [2.181, 5.735, 22.573], [5.681, 4.49, 20.986], [3.93, 1.634, 22.996], [3.932, 9.693, 22.945], [2.18, 9.868, 18.817], [7.43, 1.636, 22.993], [9.179, 9.735, 20.984], [7.176, 10.474, 13.947], [5.566, 10.16, 18.899], [9.182, 4.484, 20.983], [0.431, 1.633, 22.999], [0.709, 5.604, 18.652], [0.2, 7.323, 17.755], [7.839, 2.822, 15.145], [9.181, 5.737, 22.567], [5.945, 3.518, 17.109], [0.432, 8.321, 21.467], [2.183, 4.483, 20.988], [6.803, 4.046, 14.329], [1.777, 3.16, 15.096], [7.126, 6.658, 14.177], [9.11, 0.912, 17.233], [4.042, 5.996, 14.58], [0.259, 4.264, 14.809], [5.589, 8.864, 17.296], [6.613, 3.508, 12.712], [4.044, 10.372, 14.101], [2.186, 8.159, 17.596], [2.672, 4.911, 14.921], [1.108, 5.771, 14.708], [3.881, 7.399, 15.704], [9.198, 8.733, 17.326], [0.629, 7.021, 15.826], [2.842, 2.216, 14.068], [7.14, 5.184, 10.729], [9.232, 1.084, 13.457], [2.041, 9.012, 15.024], [9.163, 4.028, 15.455]]}, "structure_after_r2SCAN": {"cell_angstrom": [10.5, 10.5, 28.0], "elements": "O O O O Si O O Si O Si O Si O O O O O Si Si O O Si Si Si O Si O O O Si O O O Si Si O O O Si O Si O O Si O Si O O Si O O O O O Si O O O O O O Si O Si Si O O O Si O O Si O O Hf O O O O O Hf O Hf Hf O O O Hf Hf O Hf Hf O O Hf Hf O O O O O O O O O Hf O O Hf Hf O O O O O O O Hf O O O Hf Hf Hf O Hf Hf O O O Hf O O O Hf O O O Hf O Hf O Hf O Al Al Al O Al O O O O O O Al O O O O O Ac Ac Al", "tags": "11101010110011101010101001111111010100000111000000000001100111001111000111221212221211212222211111112212122121221211212111211122221221122111212211111111111111111111", "positions_angstrom": [[3.832, 7.077, 12.799], [7.668, 7.665, 9.781], [10.385, 9.774, 12.418], [5.884, 2.443, 5.272], [3.099, 1.168, 12.873], [0.564, 1.267, 5.188], [9.764, 2.608, 11.78], [8.22, 1.629, 8.073], [9.018, 5.878, 8.594], [3.779, 5.591, 10.218], [4.979, 0.571, 7.038], [3.121, 4.092, 7.455], [5.423, 0.536, 9.742], [0.739, 9.51, 9.757], [2.256, 8.765, 11.704], [8.508, 2.124, 5.033], [7.333, 7.108, 12.462], [9.2, 8.319, 5.65], [1.443, 8.337, 8.796], [8.0, 7.351, 5.044], [5.732, 2.948, 10.204], [5.835, 0.018, 8.291], [7.843, 6.569, 11.047], [1.862, 1.843, 8.55], [3.276, 1.653, 5.404], [4.416, 7.926, 8.736], [8.624, 2.174, 9.535], [3.343, 4.854, 8.863], [1.176, 7.023, 13.03], [2.44, 7.209, 12.044], [0.069, 4.26, 9.82], [0.771, 6.932, 9.253], [7.012, 6.582, 7.321], [10.17, 5.82, 9.708], [3.934, 6.487, 5.942], [3.012, 8.6, 9.162], [9.583, 1.3, 7.269], [5.411, 6.386, 5.248], [4.66, 1.943, 6.222], [0.157, 7.94, 5.0], [6.974, 6.236, 5.72], [1.913, 0.671, 11.864], [3.224, 1.906, 9.465], [10.018, 2.773, 10.224], [1.915, 0.639, 7.458], [9.534, 1.0, 5.666], [1.792, 3.168, 7.587], [2.84, 7.321, 5.083], [8.152, 7.243, 8.281], [7.395, 0.229, 7.884], [2.162, 9.77, 5.197], [4.149, 7.168, 7.384], [7.429, 4.682, 5.401], [3.195, 5.057, 6.167], [1.643, 8.293, 5.58], [4.31, 1.593, 11.894], [4.768, 6.838, 9.876], [9.048, 9.944, 5.399], [7.467, 2.858, 7.314], [9.455, 6.283, 11.107], [4.498, 4.741, 11.375], [4.597, 1.794, 10.314], [4.41, 3.12, 7.312], [1.981, 0.748, 5.813], [5.994, 4.09, 11.335], [0.659, 1.786, 9.598], [5.618, 8.933, 8.424], [2.399, 6.095, 10.894], [7.337, 3.072, 5.706], [9.196, 7.953, 7.253], [1.437, 8.235, 7.177], [1.091, 9.851, 11.333], [1.303, 0.252, 16.442], [5.712, 0.667, 16.298], [1.809, 0.523, 22.082], [0.057, 6.922, 22.506], [5.432, 5.49, 14.347], [1.813, 9.77, 20.497], [6.97, 0.812, 18.589], [5.31, 9.777, 20.494], [8.808, 0.525, 22.08], [5.31, 7.25, 20.695], [5.357, 9.724, 14.861], [5.309, 0.527, 22.078], [5.609, 6.341, 17.721], [9.01, 3.493, 16.742], [5.309, 2.0, 20.688], [7.07, 2.043, 16.856], [7.061, 8.364, 20.978], [7.06, 4.482, 22.451], [5.309, 5.777, 22.083], [0.061, 3.11, 20.98], [3.561, 4.481, 22.454], [0.07, 3.194, 18.818], [7.053, 7.642, 17.066], [0.079, 1.781, 16.877], [7.863, 5.082, 14.644], [3.261, 5.477, 17.562], [-0.037, 8.606, 18.904], [1.532, 3.269, 16.529], [0.06, 4.48, 22.451], [8.81, 7.245, 20.685], [-0.198, 2.143, 14.837], [7.063, 6.924, 22.505], [7.061, 8.7, 18.825], [7.06, 3.114, 20.977], [1.81, 7.243, 20.692], [0.063, 0.602, 18.622], [3.558, 8.362, 20.982], [9.008, 4.556, 18.402], [7.06, 9.732, 22.453], [0.058, 9.729, 22.448], [7.066, 3.571, 18.662], [1.81, 1.993, 20.69], [3.62, 8.578, 18.905], [6.656, 7.861, 15.091], [3.558, 6.923, 22.51], [5.178, 4.442, 18.139], [8.811, 1.996, 20.69], [8.466, 6.26, 17.55], [3.619, 3.336, 18.864], [1.865, 4.212, 18.274], [3.559, 3.113, 20.979], [3.711, 7.402, 17.256], [3.462, 0.562, 18.33], [8.756, 10.104, 18.418], [1.809, 5.773, 22.083], [5.309, 4.528, 20.496], [3.559, 1.673, 22.506], [3.561, 9.731, 22.455], [1.792, 9.96, 18.334], [7.058, 1.674, 22.503], [8.807, 9.773, 20.495], [6.638, 10.329, 13.698], [5.213, 10.22, 18.401], [8.81, 4.522, 20.494], [0.06, 1.671, 22.509], [0.35, 5.638, 18.203], [-0.169, 7.358, 17.307], [7.59, 2.569, 14.847], [8.809, 5.776, 22.077], [5.724, 3.626, 16.363], [0.06, 8.359, 20.977], [1.812, 4.522, 20.498], [6.386, 3.95, 14.516], [1.433, 3.342, 14.677], [6.932, 6.489, 14.011], [8.746, 0.882, 16.778], [3.822, 6.133, 14.245], [0.018, 4.462, 14.304], [5.238, 8.824, 16.916], [6.376, 3.504, 12.779], [3.636, 10.444, 13.899], [1.794, 8.243, 17.146], [2.418, 5.081, 14.559], [0.861, 5.937, 14.301], [3.59, 7.607, 15.277], [8.824, 8.742, 16.882], [0.211, 7.114, 15.394], [2.528, 2.333, 13.803], [7.074, 5.153, 10.756], [8.614, 0.984, 13.004], [1.474, 9.188, 14.54], [9.054, 3.707, 14.941]]}, "run_times": ["melt and quench of 2 cells with the learned potential PET-MAD, 64 runs (164 atoms): 2,962 to 7,570 s each on 4 vCPUs (AMD EPYC).", "r²SCAN relaxation, 128 runs (164 atoms): 256 to 1,338 s each on 16 vCPUs (AMD EPYC, Intel Xeon).", "HSE06 single point, 4 runs (164 atoms): 573 to 1,251 s each on 16 vCPUs (AMD EPYC, Intel Xeon)."]}